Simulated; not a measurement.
{"formula": "Pb2CoPoO6", "space_group": "P-1", "property": "band gap", "method": {"name": "HSE06, without phonons or spin–orbit coupling, but for the values that name the coupling", "program": "dft", "known_error": "In our tests on 44 magnetic insulators of 3d metals, HSE06 missed the measured gap, mostly an edge of absorption, by 0.7 eV on average, and was usually too wide."}, "notes": ["Whether the gap is direct is judged in the zone of the magnetic cell, which is twice as large as the crystal's primitive cell and folds its bands.", "That is with the moments along c, and is only an estimate, since a magnet's band edges may be other states in the two methods.", "The remaining notes are on the crystal's structure and ground state.", "The crystal's structure is within 0.1 Å of space group C2/m.", "Nearly all the compounds of Po from which the hull is built are copies of like elements' compounds, so a missing competing phase is likelier than usual.", "r²SCAN+U can choose the wrong magnetic order, or give one to a crystal that really has none.", "With a U, an order of the d orbitals can distort a crystal far more than it really does."], "values": {"band_gap_eV": 1.17, "gap_type": "indirect", "least_direct_gap_eV": 1.31, "band_gap_with_spin_orbit_eV": 1.19, "sizes_of_the_largest_moments_within_atomic_spheres_μB": {"Co": 2.58}}, "structure": {"cell": {"a": 5.754, "b": 5.766, "c": 5.767, "alpha": 119.96, "beta": 118.75, "gamma": 91.01}, "sites": [["Pb", "2i", 0.2336, 0.7504, 0.4843], ["Co", "1a", 0, 0, 0], ["Po", "1e", 0.5, 0.5, 0], ["O", "2i", 0.2055, 0.7018, 0.9975], ["O", "2i", 0.2137, 0.2033, 0.5045], ["O", "2i", 0.3238, 0.2485, 0.0695]], "relaxed_in": "r²SCAN+U (U = 2.3 eV on Co)", "starting_structure": "a guess, made by putting other elements into another crystal's structure, with its cell estimated from like compounds, by learned potentials and a fit to DFT's volumes"}, "ground_state": {"method": "r²SCAN+U", "program": "dft", "energy_above_hull_meV_per_atom": 141, "band_gap_eV": 0.65, "band_gap_with_spin_orbit_eV": 0.67, "magnetic_order": "antiferromagnetic"}, "notes_on_the_results": {"notes": ["The gap with spin–orbit coupling is HSE06's, plus the 0.02 eV that the coupling adds to the gap in r²SCAN+U on this structure.", "The coupling changes the ground state's gap by at most a third, and on average narrows its direct gaps by under a third of the least one, so the bands are taken not to be inverted by it.", "The remaining notes are on the crystal's structure and ground state.", "The crystal's relaxation began in space group R-3 with 10 atoms in the primitive cell, and didn't keep that symmetry."]}, "run_times": {"this_property": ["HSE06 single point with band energies (20 atoms, 24 k-points, bands at 4 k-points, spin-polarised): 74 s on 16 vCPUs (Intel Xeon)."]}}